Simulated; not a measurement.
{"formula": "Rb2ZnBiH", "space_group": "P2_1/m", "property": "effective masses", "method": {"name": "r²SCAN+rVV10 without spin–orbit coupling or phonons, as the bare bands' conductivity masses, averaged over each edge's carriers at 300 K", "program": "The DFT code and BoltzTraP2 26.3.1", "known_error": "Without spin–orbit coupling, masses in compounds of Tl, Pb, Bi, Po or At can be far off, and in our tests on two lead chalcogenides were about four times the measured ones or more."}, "notes": ["A carrier's mass is the harmonic mean over directions.", "The distance to the next band is the least at one k-point, among the states within 0.1 eV of the edge.", "Spin–orbit coupling on its heavy atoms can change the masses markedly.", "Coordinates of k are in the reciprocal axes of the conventional cell.", "The remaining notes are on the crystal's structure and ground state.", "Without spin–orbit coupling, the gap in r²SCAN+rVV10 of a compound of Pb, Bi or Po can be far wider than the real one, as it is in PbTe and Bi₂Te₃.", "With spin–orbit coupling a gap in r²SCAN+rVV10 is usually too narrow, so it needn't be nearer the real one than the gap without."], "caution": "Some of these results are doubtful; see the notes after them.", "values": {"electron_mass_mₑ": 0.21, "electron_masses_by_direction_mₑ": {"along b": 0.081, "at 5° from the normal to the bc plane": 0.79, "at 5° from c": 2.2}, "electron_density_of_states_mass_mₑ": 0.57, "effective_density_of_conduction_states_at_300_K_per_cm3": 1.1e+19, "conduction_bottom_at": "zone-boundary point k = (0.5, 0, 0)", "distance_to_the_next_conduction_band_eV": 0.27, "hole_mass_mₑ": 0.36, "hole_masses_by_direction_mₑ": {"along b": 0.12, "along c": 14, "normal to the bc plane": 32}, "hole_density_of_states_mass_mₑ": 3.1, "effective_density_of_valence_states_at_300_K_per_cm3": 1.4e+20, "valence_top_at": "Γ", "distance_to_the_next_valence_band_eV": 0.01}, "structure": {"cell": {"a": 7.374, "b": 4.573, "c": 10.222, "beta": 108.92}, "sites": [["Rb", "2e", 0.2013, 0.25, 0.4014], ["Rb", "2e", 0.2149, 0.25, 0.9614], ["Zn", "2e", 0.5502, 0.25, 0.7646], ["Bi", "2e", 0.6528, 0.25, 0.2861], ["H", "2e", 0.7904, 0.25, 0.8287]], "relaxed_in": "r²SCAN+rVV10", "starting_structure": "a calculated one from the Alexandria database"}, "ground_state": {"method": "r²SCAN+rVV10", "program": "dft", "energy_above_hull_meV_per_atom": 27, "magnetic_order": "none"}, "notes_on_the_results": {"notes": ["With spin–orbit coupling the valence top is at the zone-boundary point k = (0.5, 0, 0), so the holes' masses may differ from these."]}, "run_times": {"this_property": ["r²SCAN+rVV10 single point with band energies, 6 runs (10 atoms, 36 k-points): from 5 s (bands at 258 k-points) to 26 s (bands at 320 k-points) on 16 vCPUs, summing to 63 s.", "BoltzTraP2, band interpolation and Boltzmann transport (10 atoms, 5 bands, 816 irreducible k-points): 28 s on 4 vCPUs (AMD EPYC).", "Together these used 19 vCPU-minutes."]}}